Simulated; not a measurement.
{"formula": "ZrCu4Al", "space_group": "F-43m", "property": "relaxed structure and formation energy", "method": {"name": "r²SCAN", "program": "dft", "known_error": "On alloys and other crystals with few anions or none in our tests, it missed measured formation enthalpies by 0.05 eV per atom and volumes by 1.5% on average. Its competing phases and elements may have used any of our builds. Put on one zero, their energies agreed within 0.13 meV per atom in nine of ten, but about one magnetic run in fifty ended in another state."}, "notes": ["A learned potential took the relaxation's first steps, and DFT finished it. No distortion of lower symmetry was looked for, except any that an order of spins or orbitals brings, so the crystal may be unstable against one.", "The hull is built from a list of measured and predicted phases of these elements, in the same method. Most of those were relaxed by a learned potential and then loosely by DFT, which in a few left the potential's cell as it was.", "In our tests the cohesive energies of 22 transition metals missed by 0.4 eV per atom on average, and a compound carries its elements' errors in proportion.", "The states at the Fermi level are averaged over about 0.1 eV.", "The formation energy is relative to ω-Zr (lower in r²SCAN than its usual form), fcc Cu and fcc Al.", "Our list of phases has no other structure of this formula, so none was compared."], "structure": {"cell": {"a": 6.913}, "sites": [["Zr", "4a", 0, 0, 0], ["Cu", "16e", 0.6248, 0.6248, 0.6248], ["Al", "4c", 0.25, 0.25, 0.25]], "relaxed_in": "r²SCAN", "before_relaxation": {"source": "a calculated one from the Alexandria database", "space_group": "F-43m", "cell": {"a": 6.984}, "sites": [["Zr", "4a", 0, 0, 0], ["Cu", "16e", 0.6249, 0.6249, 0.6249], ["Al", "4c", 0.25, 0.25, 0.25]]}}, "values": {"formation_energy_eV_per_atom": -0.205, "energy_above_hull_meV_per_atom": 83, "cohesive_energy_eV_per_atom": 4.35, "band_gap_eV": 0.0, "states_at_fermi_level_per_eV_per_atom": 0.51, "unenhanced_sommerfeld_coefficient_mJ_per_K2_per_mol_of_atoms": 1.21, "density_g_per_cm3": 7.49, "volume_Å3_per_atom": 13.77, "magnetic_order": "none", "dimensions_of_bonding": 3, "is_polar": false, "nearest_neighbours_Å": {"Cu–Cu": 2.44, "Cu–Al": 2.87, "Zr–Cu": 2.87}, "neighbours": {"Zr": "12 Cu at 2.87 Å and 4 Al at 2.99 Å", "Cu": "6 Cu (3 at 2.44 and 3 at 2.45 Å), 3 Al at 2.87 Å and 3 Zr at 2.87 Å [icosahedron]", "Al": "12 Cu at 2.87 Å and 4 Zr at 2.99 Å"}, "lowest_mixture_of_other_formulas": [{"formula": "Zr6Cu16Al7", "space_group": "Fm-3m", "share_of_atoms": 0.691, "formation_energy_eV_per_atom": -0.39, "structure_is_from": "the Materials Project"}, {"formula": "Cu", "share_of_atoms": 0.199}, {"formula": "Zr14Cu51", "space_group": "P-6", "share_of_atoms": 0.111, "formation_energy_eV_per_atom": -0.176, "structure_is_from": "the Materials Project"}], "energy_above_that_mixture_meV_per_atom": 83}, "notes_on_the_results": {"notes": ["No lower state came from starting with parallel or opposed spins."]}, "run_times": {"relaxation_and_ground_state": ["The learned potential PET-MAD, first guess at the structure, which DFT may not use (6 atoms): 7 s on 4 vCPUs (AMD EPYC).", "r²SCAN single point, 10 runs: from 4 s (6 atoms, 432 k-points, light settings) to 35 s (12 atoms, 216 k-points, spin-polarised, light settings) on 4 vCPUs, summing to 2.0 min.", "r²SCAN relaxation (6 atoms, 8×8×8 k-mesh, 5 steps): 9 s on 4 vCPUs (Intel Xeon).", "r²SCAN single point with band energies (6 atoms, 8×8×8 k-mesh, bands at 108 k-points): 11 s on 4 vCPUs (Intel Xeon).", "Together these used 9.8 vCPU-minutes."]}}